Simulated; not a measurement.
{"reaction": "[Te(HPO₄)(OH)₅]⁻ ⇌ [Te(PO₄)(OH)₅]²⁻ + H⁺", "what": "Loss of a proton from Te(VI) with 1 × phosphate, at a net charge of −1", "ligand": {"name": "phosphate", "as_a_neutral_molecule": "H₃PO₄", "SMILES_without_its_movable_protons,_and_with_its_donors_numbered": "[O-:1]P([O-:2])([O-:3])=[O:4]"}, "about": "An equilibrium in water at 25 °C and infinite dilution, of the sort that decides what wet etches, cleans and polishes dissolve and keep in solution. A complex here has one central atom, and is given in its lowest form found, with whatever number of bound waters that has. Ions and ligands are crossed to fill series, so many of these species would really precipitate, polymerise or react further, or form too slowly to be seen, and none of that is considered.", "series": ["Loss of a proton from M(VI) with 1 × phosphate, at a net charge of −1", "Loss of a proton from Te(VI) with 1 × L, at a net charge of −1", "Loss of a proton from Te(VI) with n × phosphate, at a net charge of −1", "Loss of a proton from Te(VI) with 1 × phosphate, at a net charge of q"], "method": {"solvent": "There are two models of the water, both inside a continuum. The fuller one gives each solute 12 explicit outer waters, beyond any that are bound to its centre. The other has no outer waters. The continuum has no hydrogen bonds, and hydrates small or highly charged ions too weakly, so without outer waters a reaction that neutralises charge is often too favourable by many powers of ten.", "structures": "The learned potential OrbMol-v2, with a cheap continuum and corrections from DFT, searched the number of bound waters, the donors, the protons' places, the shape and the conformation. The lowest forms were then relaxed in B3LYP-D4 by PySCF, in C-PCM water with SMD's radii, with def2-SVP on H to F, def2-TZVP on heavier atoms (less the main groups' f functions), and diffuse functions on N, chalcogens and halogens. They were ranked by their free energy in ωB97M-V, the main method, less 8 kJ/mol for each bound water, which is our estimate of its gain from outer waters. The lowest was given outer waters, as were any close second and any likely form with one or two more bound waters, which may last only among outer ones. The lowest of those was then taken, by that method and the potential's vibrations, or by DFT's own where those were in doubt. It's used in every method. The model with no outer waters uses the form from which that cluster was begun, which needn't be its own lowest. Except under its clusters, a species is described below as it is with no outer waters.", "outer_waters": "The learned potential searched about 250 arrangements of the outer waters on that form, and B3LYP-D4 relaxed the whole of the likeliest cluster in which the solute keeps its protons and ligands. Its vibrations are from one-sided differences of DFT's forces, less the potential's estimate of their anharmonic error. A solute X has the chemical potential of X(H₂O)₁₂, less that of (H₂O)₁₂ at a twelfth of the liquid's concentration. One minimum so stands for the liquid's many arrangements. Bound waters may come off as it relaxes, which leaves more than 12 outer ones, and those further ones are subtracted at water's own chemical potential. The solute's conformation isn't searched again among the waters, so it may keep an inner hydrogen bond that they would really open. A free ligand, or an ion with only water's ligands, usually has the mean of two or three independent searches. Any CCSD(T) value with outer waters is ωB97M-V's, plus what CCSD(T) changes in the reaction without them, in which each proton is for this counted as H₃O⁺ less H₂O. There is none if a species has another form among the waters.", "free_energies": "All methods share the terms for nuclear motion: a rigid rotor with B3LYP-D4's unscaled harmonic vibrations, from differences of its forces, with Grimme's free-rotor entropy for modes under about 100 cm⁻¹. Small imaginary wavenumbers, which waters' nearly free turns often give, count as real. The terms include the spin's multiplicity and the symmetry number, which for a complex and its clusters is that of its donors on the nearest ideal polyhedron, halved if it's chiral and its ligand isn't. A linear complex has the whole molecule's, if that is larger. Other forms, conformers and orbital degeneracy aren't counted. Solutes are at 1 mol/L, and water is the pure liquid.", "energies": "Final energies are single points by PySCF, in the def2-TZVPD basis with density fitting, in SMD's continuum of water at 25 °C, with SMD18's radii for Br and I and at least 2 Å for each metal. Elements past Kr have def2's scalar-relativistic core potentials, and there is no other relativity, no spin–orbit coupling and no counterpoise correction. The second continuum is C-PCM, with 1.2 times the van der Waals radii (1.32 Å for H, and at least 2.4 Å for metals) and no surface tensions. The values in a vacuum are on the same structures. There most ions with two or more negative charges don't bind their last electrons, which only the basis holds in. CCSD(T) is a composite estimate of its basis limit in a vacuum, with ωB97M-V's solvation energy added: Hartree–Fock in quadruple zeta, MP2's correlation extrapolated from triple and quadruple zeta (both by PySCF), and Psi4's DLPNO-CCSD(T) less its local MP2 in triple zeta, with its normal cut-offs, but for a tight one on pairs and looser ones on triples. The bases are jun-cc-pV(n+d)Z for H, B to F and Al to Cl, cc-pwCVnZ for the d block, and aug-cc-pwCVnZ less its highest diffuse shell for the heavier p block, with core potentials from Cu on. The d block's outer cores and the heavier p block's d shells are correlated, and other cores are frozen. On 14 small reactions of ours, the local approximation was 0.014 eV (0.6% of their mean size) from canonical CCSD(T) on average, and at most 0.04 eV (3%), and bound every complex a little too weakly.", "water": "With outer waters, a water molecule's chemical potential is the step from (H₂O)₁₂ to (H₂O)₁₃, by the means of about 16 searches of each. Without them, it's that of one molecule in the continuum, at 55.34 mol/L.", "protons": "With outer waters, the proton's chemical potential is calculated, as the step from (H₂O)₁₂ to H⁺(H₂O)₁₂. Without them it isn't calculated: its hydration free energy is −1112.5 kJ/mol, which Tissandier and colleagues derived from measurements (as given by Kelly, Cramer and Truhlar, J. Phys. Chem. B 111, 408).", "properties": "Charges, spins and Wiberg's bond orders are of ωB97M-V's orbitals in SMD, in intrinsic atomic orbitals that are built on the free atoms' Hartree–Fock orbitals. The frontier levels are that calculation's too, where the lowest empty one is often a diffuse state, and the dipole is about the centre of mass.", "tests": "Of 464 species that were searched again with twice the starts, 13 came out over 14 kJ/mol lower with outer waters, which is 2.5 powers of ten in a constant, and 13 as much higher. The largest fall was 25 kJ/mol. Of 925 searches of outer waters on ions that had several, 1 ended over 25 kJ/mol above their middle one, or the lower of two. Such a stray is left out, but wouldn't be noticed in a complex with a ligand, which nearly always has only one. In 189 reactions with no outer waters, ωB97M-V/def2-QZVPPD was 2.9 kJ/mol from the main method on average (4.2% of their free energies' mean size). In 189 reactions with no outer waters, ωB97M-V by Psi4 was 0.9 kJ/mol from the main method on average (1.3% of their free energies' mean size).", "runs": "The runs below include those on rival forms, whose warnings needn't apply to the forms that are used."}, "results": [{"model": "with 12 outer waters", "equation": "[Te(HPO₄)(OH)₅]⁻ ⇌ [Te(PO₄)(OH)₅]²⁻ + H⁺", "known_error": "Against 183 pKa values of complexes and oxoacids that were measured, or follow from measured constants, ωB97M-V's values with 12 outer waters were 1.6 powers of ten off on average (26% of their mean size), with a mean error of −0.3. The other methods' average misses were: PBE0-D3(BJ) 2.2, r²SCAN-D4 2.6, CCSD(T) 2.1 (on 81). Between like-charged cases that differ only in the ion or the ligand, the 1548 changes were off by 55% of their measured mean size, and 90% of the 1221 of a power of ten or more had the right sign. Within one oxidation state, the 563 changes were off by 80% of their measured mean size, and 85% of the 362 of a power of ten or more had the right sign. The check of ωB97M-V, whose marks were 2 powers of ten, 50% and 85%, was missed. For the 29 with this case's charges, the mean error was +0.0, with a standard deviation of 1.6. For the 2 with this ion, the mean error was −0.5. For the 10 with this ligand, the mean error was −2.0, with a standard deviation of 2.0.", "scatter": "Independent searches of one solute's outer waters scatter by about 6 kJ/mol, which here is a standard deviation of about 1.4 in the value.", "pKa": {"ωB97M-V": 3.2, "PBE0-D3(BJ)": 1.7, "r²SCAN-D4": 1.1, "CCSD(T)": 3.5}, "agreement": "The 4 methods agree in sign, and span 2.4, or 75% of ωB97M-V's value. They share the structures and the model of the water, whose errors aren't in that spread."}, {"model": "with no outer waters", "equation": "[Te(HPO₄)(OH)₅]⁻ ⇌ [Te(PO₄)(OH)₅]²⁻ + H⁺", "known_error": "Against 184 pKa values of complexes and oxoacids that were measured, or follow from measured constants, ωB97M-V's values with no outer waters were 3.7 powers of ten off on average (61% of their mean size), with a mean error of −1.6. The other methods' average misses were: PBE0-D3(BJ) 3.7, r²SCAN-D4 3.6, LC-ωPBE-D3(BJ) 3.8, CCSD(T) 4.3 (on 98). Between like-charged cases that differ only in the ion or the ligand, the 1583 changes were off by 91% of their measured mean size, and 87% of the 1256 of a power of ten or more had the right sign. Within one oxidation state, the 564 changes were off by 118% of their measured mean size, and 85% of the 363 of a power of ten or more had the right sign. The check of ωB97M-V, whose marks were 2 powers of ten, 50% and 85%, was missed. For the 29 with this case's charges, the mean error was +2.8, with a standard deviation of 2.9. For the 2 with this ion, the mean error was +1.6. For the 10 with this ligand, the mean error was −1.8, with a standard deviation of 1.5.", "pKa": {"ωB97M-V": 6.5, "PBE0-D3(BJ)": 8.9, "r²SCAN-D4": 7.5, "LC-ωPBE-D3(BJ)": 8.9, "CCSD(T)": 8.6}, "agreement": "The 5 methods agree in sign, and span 2.4, or 37% of ωB97M-V's value. They share the structures and the model of the water, whose errors aren't in that spread.", "in_another_continuum": {"ωB97M-V in C-PCM": 8.8}}], "free_energy's_parts_kJ_per_mol": {"ωB97M-V energy in a vacuum": 1748.2, "ωB97M-V SMD solvation": -552.5, "the protons' cited hydration": -1112.5, "B3LYP-D4 nuclear motion, with spin and symmetry": -45.8, "total with no outer waters": 37.4, "ωB97M-V change to the model with outer waters": -19.2, "total with 12 outer waters": 18.1}, "species": [{"species": "[Te(HPO₄)(OH)₅]⁻", "spin": "singlet", "coordination_number": 6, "shape": "octahedral", "opposite_each_other": ["OH and OH", "OH and OH", "OH and phosphoryl O of HPO₄"], "bonds_to_the_centre": [{"donor": "phosphoryl O of HPO₄", "B3LYP-D4_lengths_Å": [1.997], "ωB97M-V_bond_orders": [0.53]}, {"donor": "OH", "B3LYP-D4_lengths_Å": [1.942, 1.96, 1.965, 1.974, 1.989], "ωB97M-V_bond_orders": [0.67, 0.62, 0.61, 0.61, 0.58]}], "ωB97M-V_charges_e": {"Te": 2.82, "HPO₄": -1.46, "OH, on average": -0.47}, "the_ligands'_movable_protons_are_on": {"phosphoryl O": 1}, "most_positive_proton": {"on": "O", "ωB97M-V_charge_e": 0.418, "B3LYP-D4_bond_length_Å": 0.975}, "ωB97M-V_levels_eV": {"highest filled": -10.339, "lowest empty": -0.498}, "ωB97M-V_dipole_D": 18.51, "ωB97M-V_SMD_solvation_energy_kJ_per_mol": -348.8, "CCSD_T1_diagnostic": 0.0151, "B3LYP-D4_zero_point_energy_kJ_per_mol": 251.5, "symmetry_number": 4, "searched": {"relaxations by the learned potential": 660, "constitutions ranked by DFT": 53, "forms that DFT began to relax": 12}, "B3LYP-D4_harmonic_wavenumbers_cm⁻¹": "38 72 140 155 183 200 212 220 239 242 250 259 266 278 290 298 309 370 403 480 488 520 538 558 566 582 588 617 723 814 831 1022 1032 1041 1044 1050 1088 1211 1312 3004 3618 3718 3722 3723 3727", "B3LYP-D4_atoms_Å": "Te 0.000 0.000 0.000; O -2.785 -1.863 -2.924; P -2.474 -0.792 -1.941; O -0.937 -0.981 -1.466; O -3.318 -0.645 -0.700; O -2.447 0.607 -2.743; O 0.592 -1.712 0.750; O -1.549 -0.087 1.167; O 1.041 0.893 1.407; O 1.501 0.037 -1.281; O -0.699 1.726 -0.701; H -2.062 1.319 -2.193; H 1.388 -2.018 0.277; H -2.346 -0.301 0.587; H 0.892 1.856 1.363; H 2.278 0.435 -0.844; H -0.040 2.120 -1.302", "its_clusters_with_outer_waters": [{"hydrogen_bonds_given_to_the_outer_waters": 3, "hydrogen_bonds_taken_from_them": 8, "ωB97M-V_charge_on_them_e": -0.15, "B3LYP-D4_bonds_to_the_centre_Å": {"phosphoryl O of HPO₄": [2.011], "OH": [1.947, 1.962, 1.962, 1.963, 1.973]}, "ωB97M-V_chemical_potential_less_that_with_no_outer_waters_kJ_per_mol": -8.0}], "the_first_cluster's_B3LYP-D4_atoms_Å": "Te 0.000 0.000 0.000; O -3.009 -1.967 -2.647; P -2.671 -1.081 -1.487; O -1.083 -0.980 -1.383; O -3.201 -1.484 -0.128; O -3.139 0.407 -1.846; O 0.880 -1.719 0.404; O -1.269 -0.446 1.431; O 1.154 0.880 1.297; O 1.226 0.286 -1.505; O -1.072 1.580 -0.452; H -2.582 1.078 -1.384; H 1.449 -1.975 -0.346; H -2.074 -0.871 1.022; H 0.724 1.702 1.685; H 1.905 0.976 -1.273; H -0.506 2.414 -0.506; O -4.359 2.435 1.009; H -5.046 2.981 1.420; H -4.786 1.547 0.868; O 0.410 3.773 -0.361; H 0.335 3.763 0.619; H 1.313 3.437 -0.534; O -5.415 -0.044 0.659; H -5.951 -0.066 -0.169; H -4.621 -0.584 0.436; O -1.321 -3.657 0.622; H -0.545 -3.066 0.568; H -2.067 -3.064 0.413; O 1.597 -1.953 -3.156; H 1.451 -1.179 -2.573; H 0.698 -2.243 -3.439; O -2.283 1.830 2.721; H -1.947 1.005 2.307; H -3.029 2.106 2.134; O 0.029 3.097 2.303; H 0.396 3.424 3.137; H -0.881 2.739 2.513; O 2.913 -0.934 -5.342; H 2.365 -0.206 -5.669; H 2.415 -1.291 -4.565; O -5.698 -2.276 -3.071; H -5.852 -2.242 -4.027; H -4.718 -2.196 -2.966; O -6.830 -0.161 -1.729; H -6.422 -0.899 -2.248; H -6.636 0.639 -2.239; O 2.822 2.258 -0.553; H 2.674 1.882 0.336; H 3.782 2.346 -0.659; O -0.854 -2.876 -4.089; H -1.642 -2.540 -3.598; H -0.980 -2.571 -5.000"}, {"species": "[Te(PO₄)(OH)₅]²⁻", "spin": "singlet", "coordination_number": 6, "shape": "octahedral", "opposite_each_other": ["OH and OH", "OH and OH", "OH and phosphoryl O of PO₄"], "bonds_to_the_centre": [{"donor": "phosphoryl O of PO₄", "B3LYP-D4_lengths_Å": [1.976], "ωB97M-V_bond_orders": [0.58]}, {"donor": "OH", "B3LYP-D4_lengths_Å": [1.958, 1.959, 1.971, 1.983, 1.986], "ωB97M-V_bond_orders": [0.64, 0.64, 0.6, 0.59, 0.59]}], "ωB97M-V_charges_e": {"Te": 2.81, "PO₄": -2.26, "OH, on average": -0.51}, "most_positive_proton": {"on": "O", "ωB97M-V_charge_e": 0.414, "B3LYP-D4_bond_length_Å": 0.974}, "ωB97M-V_levels_eV": {"highest filled": -9.342, "lowest empty": -0.184}, "ωB97M-V_dipole_D": 21.8, "ωB97M-V_SMD_solvation_energy_kJ_per_mol": -901.3, "CCSD_T1_diagnostic": 0.0157, "B3LYP-D4_zero_point_energy_kJ_per_mol": 221.4, "symmetry_number": 4, "searched": {"relaxations by the learned potential": 220, "constitutions ranked by DFT": 22, "forms that DFT began to relax": 9}, "other_forms": [{"form": "[TeO(HPO₄)(OH)₄]²⁻", "spin": "singlet", "shape": "octahedral", "donors": {"phosphoryl O of HPO₄": 1, "OH": 4, "O": 1}, "the_ligands'_movable_protons_are_on": {"phosphoryl O": 1}, "free_energy_above_it_with_no_outer_waters_kJ_per_mol": {"ωB97M-V": -7.4, "PBE0-D3(BJ)": -6.4, "r²SCAN-D4": -6.3, "LC-ωPBE-D3(BJ)": -5.6}}], "B3LYP-D4_harmonic_wavenumbers_cm⁻¹": "55 127 149 179 195 199 217 229 235 254 261 266 278 289 299 317 406 440 497 536 543 550 573 591 593 595 721 772 793 948 1011 1012 1020 1040 1124 1328 1355 2894 2923 3733 3735 3739", "B3LYP-D4_atoms_Å": "Te 0.000 0.000 0.000; O -1.658 0.475 0.964; P -1.874 1.965 1.696; O -3.254 1.875 2.293; O -1.719 2.970 0.552; O -0.728 2.056 2.706; O 0.012 1.696 -0.981; O -1.055 -0.715 -1.519; O 1.137 0.684 1.440; O -0.185 -1.760 0.900; O 1.698 -0.524 -0.853; H -0.638 2.307 -0.500; H -1.289 -1.641 -1.328; H 0.534 1.239 2.036; H 0.589 -2.309 0.678; H 1.506 -0.980 -1.692", "forms_compared_with_outer_waters": {"about": "Each is from its own search, and as DFT left it. Their free energies are by ωB97M-V and B3LYP-D4's vibrations, since the learned potential's were in doubt here.", "forms": [{"form": "[Te(PO₄)(OH)₅]²⁻", "spin": "singlet", "shape": "octahedral", "donors": {"phosphoryl O of PO₄": 1, "OH": 5}, "free_energy_kJ_per_mol": 0}, {"form": "[TeO(HPO₄)(OH)₄]²⁻", "spin": "singlet", "shape": "octahedral", "donors": {"phosphoryl O of HPO₄": 1, "OH": 4, "O": 1}, "the_ligands'_movable_protons_are_on": {"phosphoryl O": 1}, "free_energy_kJ_per_mol": 15}]}, "its_clusters_with_outer_waters": [{"hydrogen_bonds_given_to_the_outer_waters": 2, "hydrogen_bonds_taken_from_them": 10, "ωB97M-V_charge_on_them_e": -0.46, "B3LYP-D4_bonds_to_the_centre_Å": {"phosphoryl O of PO₄": [1.987], "OH": [1.958, 1.959, 1.965, 1.972, 1.982]}, "ωB97M-V_chemical_potential_less_that_with_no_outer_waters_kJ_per_mol": -34.3}], "the_first_cluster's_B3LYP-D4_atoms_Å": "Te 0.000 0.000 0.000; O -1.539 0.330 1.213; P -1.807 1.750 1.993; O -3.157 1.540 2.663; O -1.824 2.824 0.910; O -0.635 1.905 2.959; O -0.369 1.649 -0.989; O -1.223 -0.924 -1.240; O 1.216 0.885 1.265; O 0.377 -1.669 1.002; O 1.572 -0.284 -1.135; H -0.953 2.215 -0.401; H -1.526 -1.829 -0.894; H 0.665 1.296 1.995; H 0.239 -2.458 0.447; H 1.288 -0.577 -2.046; O -4.641 -0.402 1.351; H -4.153 0.294 1.848; H -4.393 -0.229 0.414; O -0.798 0.083 4.988; H -1.769 0.088 5.140; H -0.678 0.765 4.278; O -3.607 0.155 4.925; H -3.897 -0.726 4.646; H -3.465 0.654 4.078; O -3.784 0.203 -1.239; H -4.253 -0.227 -1.969; H -2.867 -0.149 -1.283; O 3.521 -2.033 -0.201; H 2.826 -1.440 -0.568; H 4.315 -1.835 -0.720; O -3.229 -2.680 2.006; H -2.466 -2.428 2.580; H -3.721 -1.844 1.812; O -0.019 4.842 1.109; H -0.302 5.489 0.447; H -0.686 4.111 1.045; O -0.899 -2.195 3.415; H -0.406 -1.962 2.600; H -0.832 -1.392 3.987; O 0.477 -1.088 -3.483; H -0.332 -1.187 -2.940; H 0.722 -1.990 -3.739; O -5.308 3.062 1.931; H -5.809 2.482 1.339; H -4.514 2.528 2.179; O 3.417 -0.594 2.238; H 3.566 -1.157 1.449; H 2.637 -0.061 1.978; O -2.019 -3.248 -0.329; H -2.498 -3.071 0.530; H -2.671 -3.673 -0.907"}], "run_times": ["a search by a learned potential (OrbMol-v2, with a cheap continuum), with single points by B3LYP-D4 in C-PCM water in PySCF (20 atoms): 225 s on 16 vCPUs (AMD EPYC).", "relaxation of the likeliest forms by B3LYP-D4 in C-PCM water, in PySCF, 3 runs (16 to 20 atoms): 177 to 695 s each on 8 vCPUs (AMD EPYC).", "a search by a learned potential (OrbMol-v2, with a cheap continuum), with single points and forces by B3LYP-D4 in C-PCM water in PySCF, 3 runs (16 to 20 atoms): 273 to 520 s each on 16 vCPUs (AMD EPYC, Intel Xeon).", "a search by a learned potential (OrbMol-v2, with a cheap continuum), with single points by B3LYP-D4 in C-PCM water in PySCF (3 atoms): 18 s on 8 vCPUs (AMD EPYC).", "relaxation of the likeliest forms by B3LYP-D4 in C-PCM water, in PySCF (3 atoms): 17 s on 4 vCPUs (AMD EPYC).", "vibrations by B3LYP-D4 in C-PCM water, in PySCF (3 atoms): 5 s on 4 vCPUs (AMD EPYC).", "def2-TZVPD single points in PySCF, in four functionals in SMD water, and in ωB97M-V also in C-PCM and a vacuum, 9 runs (3 to 17 atoms): 11 to 663 s each on 4 vCPUs (AMD EPYC, Intel Xeon).", "vibrations by B3LYP-D4 in C-PCM water, in PySCF, 3 runs (16 to 17 atoms): 251 to 286 s each on 16 vCPUs (AMD EPYC).", "a search of outer waters by a learned potential (OrbMol-v2, with a cheap continuum), 3 runs (52 to 53 atoms): 1,057 to 1,141 s each on 32 vCPUs (AMD EPYC).", "relaxation with outer waters by B3LYP-D4 in C-PCM water, in PySCF, 3 runs (52 to 53 atoms): 1,041 to 2,207 s each on 16 vCPUs (AMD EPYC, Intel Xeon).", "vibrations with outer waters by B3LYP-D4 in C-PCM water, in PySCF, 7 runs (52 to 53 atoms): 1,275 to 4,042 s each on 32 vCPUs (AMD EPYC, Intel Xeon).", "def2-TZVPD single points in PySCF, in three functionals in SMD water, 3 runs (52 to 53 atoms): 690 to 959 s each on 32 vCPUs (AMD EPYC)."]}